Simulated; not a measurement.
{"formula": "Mg4MnO5", "space_group": "C2/m", "property": "Bader charges", "method": {"name": "r²SCAN+U (U = 1.7 eV on Mn), with Bader's analysis of the density", "program": "our DFT code", "known_error": "In our tests on over 100 crystals, our DFT code's and VASP's mean charges of an element differed by 0.01 e in the median, and by about 0.3 e at most, in perchlorates, where our DFT code's match a calculation with all the electrons."}, "notes": ["Sites are numbered by element in the order of the structure's list, and are given only where an element's atoms differ by 0.05 e or more.", "A Bader charge is not an oxidation state: in a salt it's usually smaller, and in an alloy it also counts how the atoms share the space.", "Our own script averages the atoms' charges, and gives any maximum of the density on a bond between two like atoms of a non-metal or metalloid to those atoms.", "The remaining notes are on the crystal's structure and ground state.", "In our tests on oxides of divalent Mn or Ni, the gap in r²SCAN with a U was mostly too narrow, by up to 1.8 eV.", "r²SCAN+U can choose the wrong magnetic order, or give one to a crystal that really has none."], "values": {"mean_charges_e": {"Mg": 1.75, "Mn": 1.46, "O": -1.69}, "charges_of_unlike_sites_e": {"O1": -1.74, "O2": -1.7, "O3": -1.66}, "mean_basin_volumes_Å3": {"Mg": 4.5, "Mn": 9.2, "O": 13.9}}, "structure": {"cell": {"a": 10.002, "b": 3.003, "c": 7.392, "beta": 119.58}, "sites": [["Mg", "4i", 0.2003, 0, 0.7976], ["Mg", "4i", 0.401, 0, 0.5989], ["Mn", "2a", 0, 0, 0], ["O", "2c", 0, 0, 0.5], ["O", "4i", 0.2032, 0, 0.3067], ["O", "4i", 0.395, 0, 0.1066]], "relaxed_in": "r²SCAN+U (U = 1.7 eV on Mn)", "starting_structure": "a calculated one from the Alexandria database"}, "ground_state": {"method": "r²SCAN+U", "program": "our DFT code", "energy_above_hull_meV_per_atom": 16, "magnetic_order": "antiferromagnetic"}, "run_times": {"this_property": ["Our DFT code, r²SCAN+U single point with Bader charges (20 atoms, 210 k-points, spin-polarised): 44 s on 16 vCPUs (AMD EPYC)."]}}